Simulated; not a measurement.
{"material": "amorphous Sn₆₀In₄₀ oxide", "nominal_atomic_percent": {"In": 14.29, "O": 64.29, "Sn": 21.43}, "how_its_cells_were_made": "The learned potential PET-MAD-S 1.6 cooled 6 melts of about 98 atoms (starting temperature 3300 to 3700 K) at 73 to 240 K/ps, with its pressure corrected to DFT's, to 45% of their starting temperature, and then to 300 K in a few ps. VASP, in r²SCAN+rVV10 without spin, then relaxed each glass's atoms and volume at 0 K. Springs kept the hot anions from pairing. So fast a quench leaves more disorder than a real glass has, and the composition may really crystallise or unmix.", "cells": 6, "density": {"method": "The volume that VASP's r²SCAN+rVV10 gave after the learned potential's quench.", "known_error": "It was 4% from the measured density (root mean square) in 45 oxide glasses and dense films.", "g_per_cm3": 6.66}, "thermal_conductivity": {"method": "Calculated by the harmonic theory of Allen and Feldman, in r²SCAN+rVV10 without spin, by our plane-wave PAW DFT code. That relaxed each cell's atoms again at its volume, to 0.003 eV/Å, and found its force constants by perturbation theory, at 500 eV and Γ. They were interpolated to 4×4×4 wavevectors, with the long-ranged forces of the Born charges. A mode's diffusivity sums its couplings to the others by the heat flux, and we gave that sum's delta function a Gaussian's standard deviation of 1 to 1.1 meV, which is four spacings of the lower half of the modes. The modes have Bose–Einstein statistics, and the structure is frozen at every temperature. Anharmonicity, the long free paths of sound waves, any electrons' heat and a film's interfaces are left out.", "known_error": "It usually reads low, and it failed its check on films. For about 55 bulk oxide glasses at room temperature, it gave a median 0.8 of the measured value, and 0.65 to 1.1 for eight in ten. About a quarter of those were measured as diffusivities, which we multiplied by our own heat capacities. For 19 oxide and nitride films the median was 0.8 too, but that range was 0.5 to 1.6, and it predicted the changes between one laboratory's films no better than assuming none. In–Zn and In–Ga–Zn oxides read 0.45 to 0.75, and no oxide of Hf or Zr could be checked. Other temperatures are nearly unchecked, and the cold values can be much lower still, as Si₃N₄'s was at 100 K.", "numerical_tests": "In tests on three to fourteen oxide cells each, other k-points, a higher cutoff or HSE06 moved the value at 300 K by under 2%. Twice the atoms moved Al₂O₃'s by 2%, and SiO₂'s by −1 ± 8%. VASP's force constants, with our own sum, agreed within 3% in two cells.", "cautions": ["Some of these results are doubtful; see the notes after them."], "at_300_k_w_per_m_k": 0.787, "its_standard_error_over_the_cells": 0.008, "by_cell_at_300_k_w_per_m_k": {"1": 0.789, "2": 0.761, "3": 0.786, "4": 0.788, "5": 0.776, "6": 0.821}, "thermal_diffusivity_at_300_k_mm2_per_s": 0.322, "by_temperature_w_per_m_k": {"100 K": 0.431, "150 K": 0.571, "200 K": 0.669, "250 K": 0.738, "300 K": 0.787, "400 K": 0.846, "500 K": 0.879, "600 K": 0.898}, "notes_on_the_results": {"cautions": ["In cell 5, some interpolated modes away from Γ are imaginary, and are left out."]}}, "minimum_thermal_conductivity": {"method": "Cahill and Pohl's formula, for comparison, with the speeds of sound from Voigt's averages of VASP's r²SCAN+rVV10 elastic constants. For those a learned potential proposed how the ions follow a strain.", "known_error": "For about 75 oxides and nitrides, the value at 300 K was a median 1.0 times the measured one, and 0.7 to 1.6 for eight in ten. Such cells' Young's moduli average about a fifth under the measured ones, so the speeds are probably a tenth low.", "longitudinal_and_transverse_speeds_km_per_s": [5.06, 2.59], "at_300_k_w_per_m_k": 0.92, "at_high_temperature_w_per_m_k": 1.0}, "thermodynamics": {"method": "Our harmonic sums over the same r²SCAN+rVV10 modes of our DFT code, at constant volume.", "known_error": "They weren't checked against measurements. They leave out anharmonicity, expansion, the glass transition and the configurational entropy.", "heat_capacity_j_per_g_k": {"100 K": 0.158, "150 K": 0.233, "200 K": 0.292, "250 K": 0.335, "300 K": 0.367, "400 K": 0.407, "500 K": 0.43, "600 K": 0.443}, "vibrational_entropy_at_300_k_j_per_k_and_mole_of_atoms": 20.7, "zero_point_energy_mev_per_atom": 65.8}, "vibrations": {"method": "Our sums over the same harmonic r²SCAN+rVV10 modes and Allen–Feldman diffusivities of our DFT code, with the cells pooled. A participation ratio is 1 where all atoms share a mode's energy equally.", "known_error": "They weren't checked against measurements. In four cells of various glasses, VASP's wavenumbers agreed within about 5 cm⁻¹ (root mean square). So small a cell describes the lowest band poorly, and overstates a localised mode's participation ratio.", "columns": ["per cent of the modes", "their mean diffusivity in mm²/s", "per cent of the conductivity at 300 K", "their mean participation ratio at Γ", "per cent of the infrared intensity at Γ, by the Born charges of every cell"], "by_wavenumber_per_cm": {"0 to 50": [1.7, 0.91, 6.1, 0.17, 0.2], "50 to 100": [8.2, 0.488, 16.0, 0.26, 1.2], "100 to 150": [10.7, 0.429, 18.0, 0.31, 2.0], "150 to 200": [9.7, 0.393, 14.5, 0.38, 4.5], "200 to 250": [9.3, 0.31, 10.6, 0.39, 6.4], "250 to 300": [7.8, 0.228, 6.3, 0.37, 8.0], "300 to 350": [6.4, 0.203, 4.3, 0.3, 9.1], "350 to 400": [5.6, 0.202, 3.5, 0.24, 10.2], "400 to 450": [6.1, 0.23, 4.1, 0.25, 12.0], "450 to 500": [6.7, 0.266, 4.7, 0.27, 14.1], "500 to 550": [6.0, 0.261, 3.8, 0.27, 9.6], "550 to 600": [5.7, 0.242, 3.1, 0.24, 8.6], "600 to 650": [5.3, 0.228, 2.4, 0.22, 6.1], "650 to 700": [5.1, 0.176, 1.6, 0.17, 4.0], "700 to 750": [3.8, 0.105, 0.6, 0.11, 2.4], "750 to 800": [1.8, 0.046, 0.1, 0.06, 1.4], "800 to 850": [0.2, 0.024, 0.0, 0.03, 0.2]}}, "dielectric_response": {"method": "Perturbation theory in r²SCAN+rVV10 by our DFT code, on a shifted 2×2×2 mesh, with the ions' part from the harmonic modes at Γ. One soft mode can dominate that part in a cell, so these are medians over every cell.", "known_error": "These weren't themselves checked against measurements. In 356 oxide cells both constants were a median 2% above those of a method in VASP, whose static constant erred by about 25% against measured oxides. That one was 1.6 to 1.8 times too high for five of nine films with much La or Zr, and only 0.4 to 0.6 of the four highest measured constants, those of Nb₂O₅, SrTa₂O₆, LaLuO₃ and a bismuth borate.", "electronic_dielectric_constant": 4.36, "static_dielectric_constant": 15.3, "mean_born_charges_e": {"In": 3.37, "O": -2.1, "Sn": 4.04}}, "notes_on_the_results": {"remarks": ["1 of the 6 melts showed Bragg peaks at first, and ended amorphous only when cooled again, faster."]}, "run_times": ["r²SCAN+rVV10 relaxation, perturbation theory with a field and Allen–Feldman sums in our DFT code, 6 runs (98 atoms): 541 to 685 s each on 16 vCPUs (AMD EPYC)."]}